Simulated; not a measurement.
{"formula": "CaB2TeO6", "space_group": "R-3", "property": "band gap under pressure", "method": {"name": "r²SCAN, from cells of slightly less and more volume with the shape and atoms relaxed, at 0 K", "program": "dft", "known_error": "In our tests of r²SCAN on nine mostly stiff crystals without moments, the gap's dE/d ln V was on average 1.0 eV from the measured one and its dE/dP 7 meV per GPa, though a soft crystal's error per GPa can be many times that."}, "notes": ["The slopes leave out spin–orbit coupling, which can change them.", "The remaining notes are on the crystal's structure and ground state.", "The gap in r²SCAN is typically 20 to 30% too narrow, by our tests.", "With spin–orbit coupling a gap in r²SCAN is usually too narrow, so it needn't be nearer the real one than the gap without."], "values": {"gap_slope_with_pressure_meV_per_GPa": 10.7, "gap_slope_with_log_volume_eV": -1.19, "least_direct_gap_slope_with_log_volume_eV": -1.15, "hydrostatic_bulk_modulus_GPa": 112}, "structure": {"cell": {"a": 4.964, "c": 16.584}, "sites": [["Ca", "3a", 0, 0, 0], ["B", "6c", 0, 0, 0.2437], ["Te", "3b", 0, 0, 0.5], ["O", "18f", 0.0145, 0.2846, 0.2452]], "relaxed_in": "r²SCAN", "starting_structure": "a calculated one from the Open Quantum Materials Database"}, "ground_state": {"method": "r²SCAN", "program": "dft", "energy_above_hull_meV_per_atom": 116, "band_gap_eV": 3.39, "band_gap_with_spin_orbit_eV": 3.26, "magnetic_order": "none"}, "notes_on_the_results": {"notes": ["With 2% less and more volume (steps of 0.02 in ln V), and the shape and atoms relaxed, the pressure changes by +2.35 and −2.13 GPa, which is a bulk modulus of 112 GPa. Each 1% of volume changes a by 0.19% and c by 0.62%.", "The r²SCAN gap changes by +24 meV when squeezed and by −24 meV when stretched, so dE/d ln V is −1.19 eV and dE/dP is 10.7 meV per GPa.", "The least direct gap changes by +23 meV when squeezed and by −23 meV when stretched, so its dE/d ln V is −1.15 eV and its dE/dP is 10.3 meV per GPa."]}, "run_times": {"this_property": ["r²SCAN relaxation in a fixed cell, 5 runs (10 atoms, 400 k-points): from 7 s (4 steps) to 10 s (5 steps) on 16 vCPUs (AMD EPYC), summing to 43 s.", "r²SCAN single point with band energies, 3 runs (10 atoms, 81 k-points, bands at 52 k-points): 8 to 10 s each on 4 vCPUs (AMD EPYC), summing to 27 s.", "Together these used 13 vCPU-minutes."]}}